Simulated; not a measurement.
{"material": "amorphous As₃₄Sb₈Te₅₈", "nominal_atomic_percent": {"As": 34.0, "Sb": 8.0, "Te": 58.0}, "how_its_cells_were_made": "A learned potential (a NEP) cooled 6 melts of about 100 atoms (starting temperature 1200 K) at 0.7 to 2.1 K/ps, under 0.3 GPa, and another, PET-MAD, annealed them. VASP, in r²SCAN+rVV10 without spin, then relaxed each glass's atoms and volume at 0 K. The melts were cooled under a load, which was chosen to bring six trial glasses near their measured densities. So fast a quench leaves more disorder than a real glass has, and the composition may really crystallise or unmix.", "cell": "Number 3 of 6. One cell's values scatter about the glass's.", "atoms_in_the_cell": {"As": 34, "Sb": 8, "Te": 58}, "structure": {"method": "A learned potential's quench, last relaxed in r²SCAN+rVV10 by our DFT code.", "cubic_cell_side_angstrom": 14.789, "positions_angstrom": {"As": [[5.38, 11.61, 3.61], [14.45, 10.64, 0.19], [0.34, 3.12, 4.74], [0.14, 14.49, 7.49], [7.34, 12.65, 4.68], [6.39, 10.03, 2.01], [3.89, 10.09, 9.27], [12.71, 6.74, 1.88], [14.09, 11.94, 12.87], [8.93, 1.2, 5.38], [13.07, 8.6, 5.34], [2.02, 10.97, 6.62], [14.49, 5.11, 14.01], [9.35, 10.66, 10.13], [7.1, 4.02, 10.87], [1.03, 5.38, 10.64], [5.31, 7.17, 11.45], [0.12, 4.2, 8.64], [12.44, 4.97, 3.64], [10.9, 10.07, 1.19], [7.65, 6.67, 4.97], [6.97, 6.27, 9.84], [11.79, 11.1, 12.41], [3.96, 9.63, 1.59], [9.28, 10.16, 5.95], [1.38, 3.74, 2.54], [9.97, 14.16, 11.57], [10.84, 2.35, 14.2], [12.18, 6.1, 12.43], [10.81, 13.07, 13.64], [12.42, 3.74, 11.54], [11.2, 8.42, 3.05], [13.09, 14.13, 13.49], [0.08, 3.6, 12.07]], "Sb": [[1.3, 14.27, 5.03], [3.37, 12.77, 13.48], [7.94, 0.32, 1.14], [4.19, 1.82, 14.07], [0.55, 0.3, 0.76], [4.8, 3.15, 9.85], [9.96, 4.26, 2.73], [8.07, 0.78, 7.94]], "Te": [[8.92, 4.51, 5.73], [6.69, 6.92, 13.7], [6.68, 0.38, 4.19], [3.36, 8.26, 4.74], [9.01, 7.78, 7.0], [5.06, 13.88, 0.74], [1.85, 10.64, 10.92], [11.8, 10.56, 6.59], [2.74, 2.37, 6.06], [11.64, 6.25, 5.87], [14.12, 7.35, 11.01], [4.19, 13.85, 9.0], [7.13, 11.3, 14.59], [12.81, 11.8, 1.95], [0.02, 8.38, 7.36], [4.27, 9.79, 13.81], [6.04, 9.62, 10.7], [8.52, 8.99, 13.68], [6.37, 3.74, 3.45], [11.46, 12.38, 9.98], [3.84, 4.53, 12.96], [8.52, 1.41, 13.19], [2.05, 0.83, 8.89], [6.82, 2.93, 0.71], [11.28, 0.28, 8.0], [2.12, 5.78, 0.12], [3.84, 4.4, 4.34], [12.39, 2.48, 6.61], [10.67, 1.3, 1.83], [0.54, 5.77, 6.58], [5.2, 6.32, 7.8], [10.05, 6.79, 11.0], [12.33, 4.51, 9.02], [1.78, 0.55, 12.99], [11.21, 8.69, 9.23], [7.76, 12.76, 11.34], [5.6, 9.67, 5.46], [4.3, 7.11, 2.4], [3.74, 13.02, 6.28], [13.53, 1.04, 4.28], [0.47, 11.53, 4.56], [13.29, 0.17, 11.03], [8.92, 7.11, 2.56], [2.8, 1.51, 2.09], [9.28, 12.53, 2.94], [3.09, 7.62, 8.99], [9.02, 3.04, 9.38], [0.39, 7.3, 2.5], [1.82, 8.61, 12.89], [1.76, 12.35, 1.01], [13.94, 3.2, 1.0], [10.51, 13.82, 5.3], [0.34, 12.06, 8.39], [12.34, 8.77, 14.24], [10.19, 4.87, 14.66], [8.26, 11.59, 7.93], [5.24, 0.75, 11.39], [5.76, 2.52, 7.28]]}}, "density": {"method": "The volume that VASP's r²SCAN+rVV10 gave after the learned potential's quench.", "known_error": "It was about 4% under the measured density in 32 chalcogenide glasses and films.", "g_per_cm3": 5.61}, "thermal_conductivity": {"method": "Calculated by the harmonic theory of Allen and Feldman, in r²SCAN+rVV10 without spin, by our plane-wave PAW DFT code. That relaxed the cell's atoms again at its volume, to 0.003 eV/Å, and found its force constants by perturbation theory, at 300 eV and Γ. They were interpolated to 4×4×4 wavevectors. The long-ranged forces of the Born charges are left out in this cell, where the filled and empty levels at that k-point, which may be a defect's, lie within 0.5 eV, and the levels there are smeared by 0.05 eV. A mode's diffusivity sums its couplings to the others by the heat flux, and we gave that sum's delta function a Gaussian's standard deviation of 0.3 meV, which is four spacings of the lower half of the modes. The modes have Bose–Einstein statistics, and the structure is frozen at every temperature. Anharmonicity, the long free paths of sound waves, any electrons' heat and a film's interfaces are left out.", "known_error": "It usually reads low, and it failed its check on changes. For about 35 chalcogenide glasses and films at room temperature, it gave a median of about 0.75 of the measured value, and 0.6 to 1.15 for eight in ten. Most bulk selenides read about 0.7, as did Ge₂Sb₂Te₅, the best-measured film, while one laboratory's films and two Te-rich glasses mostly read high. It followed the changes among bulk Ge–Ga–Se glasses, but among like tellurides it did worse than assuming none. Other temperatures are unchecked, and many such glasses soften or crystallise below 600 K.", "cautions": ["Some of these results are doubtful; see the notes after them."], "at_300_k_w_per_m_k": 0.146, "along_x_y_and_z_at_300_k_w_per_m_k": [0.132, 0.152, 0.156], "by_temperature_w_per_m_k": {"100 K": 0.138, "150 K": 0.143, "200 K": 0.145, "250 K": 0.146, "300 K": 0.146, "400 K": 0.147, "500 K": 0.147, "600 K": 0.147}, "notes_on_the_results": {"cautions": ["In this cell, some interpolated modes away from Γ are imaginary, and are left out."]}}, "notes_on_the_results": {"remarks": ["1 of the 6 melts showed Bragg peaks at first, and ended amorphous only when cooled again, faster."]}, "run_times": ["r²SCAN+rVV10 relaxation, perturbation theory and Allen–Feldman sums in our DFT code (100 atoms): 2,936 s on 16 vCPUs (AMD EPYC)."]}